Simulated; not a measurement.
{"material": "amorphous Ti₃₆Ge₃₁Hf₂₆La₇ oxide", "nominal_atomic_percent": {"Ge": 10.46, "Hf": 8.77, "La": 2.36, "O": 66.27, "Ti": 12.14}, "how_its_cells_were_made": "The learned potential PET-MAD-S 1.6 cooled 6 melts of about 100 atoms (starting temperature 3700 to 4200 K) at 81 to 93 K/ps, with its pressure corrected to DFT's, to 45% of their starting temperature, and then to 300 K in a few ps. VASP, in r²SCAN+rVV10 without spin, then relaxed each glass's atoms and volume at 0 K. Springs kept the hot anions from pairing. So fast a quench leaves more disorder than a real glass has, and the composition may really crystallise or unmix.", "cell": "Number 1 of 6. One cell's values scatter about the glass's.", "atoms_in_the_cell": {"Ge": 10, "Hf": 9, "La": 2, "O": 65, "Ti": 12}, "structure": {"method": "A learned potential's quench, last relaxed in r²SCAN+rVV10 by our DFT code.", "cubic_cell_side_angstrom": 10.777, "positions_angstrom": {"Ge": [[3.08, 6.54, 5.02], [1.97, 9.06, 6.04], [5.72, 1.72, 4.92], [7.3, 2.07, 10.4], [0.98, 4.31, 2.92], [4.66, 9.28, 1.32], [10.66, 0.29, 7.06], [7.54, 9.05, 0.14], [7.3, 3.74, 3.17], [6.83, 6.24, 2.11]], "Hf": [[6.51, 5.72, 5.77], [6.32, 6.9, 9.32], [7.61, 10.5, 7.49], [3.3, 6.06, 1.69], [0.0, 10.29, 10.23], [10.76, 5.82, 5.6], [2.6, 8.31, 9.56], [10.42, 1.87, 1.73], [9.5, 8.06, 8.38]], "La": [[9.4, 4.57, 8.43], [9.92, 6.76, 1.45]], "O": [[1.98, 4.99, 5.37], [5.87, 9.69, 6.72], [6.49, 7.64, 5.01], [5.33, 8.7, 2.81], [1.43, 6.47, 0.94], [9.34, 8.7, 10.59], [4.95, 0.24, 4.52], [10.46, 6.56, 7.39], [7.31, 4.27, 6.91], [8.69, 6.31, 5.41], [9.51, 1.09, 3.49], [3.55, 8.04, 0.7], [2.22, 6.44, 9.04], [0.63, 1.27, 5.67], [7.65, 3.3, 9.19], [2.66, 4.41, 2.71], [1.63, 1.22, 2.36], [0.99, 0.79, 8.35], [5.18, 3.13, 5.86], [5.24, 5.88, 1.63], [0.49, 2.84, 3.82], [7.79, 4.69, 1.74], [7.2, 7.24, 0.47], [6.34, 2.29, 3.36], [3.91, 8.18, 5.54], [6.75, 1.34, 6.36], [4.35, 5.46, 5.65], [1.54, 7.38, 5.59], [7.5, 9.84, 4.28], [4.96, 3.05, 8.51], [10.32, 3.92, 6.19], [2.27, 10.22, 4.76], [0.05, 5.69, 3.51], [6.43, 5.14, 3.82], [7.41, 8.96, 9.03], [10.34, 5.88, 10.13], [6.97, 0.99, 8.98], [5.8, 6.84, 7.33], [9.8, 8.73, 3.77], [3.07, 6.99, 3.38], [3.19, 2.03, 10.2], [5.82, 9.58, 0.07], [0.6, 8.59, 9.24], [2.87, 9.12, 7.6], [10.33, 10.47, 1.47], [5.6, 5.19, 9.82], [5.84, 2.62, 0.41], [8.55, 8.81, 6.63], [2.61, 2.99, 7.39], [7.79, 9.97, 1.62], [8.16, 6.53, 8.68], [8.68, 1.85, 0.64], [0.69, 1.46, 10.76], [3.13, 4.61, 0.05], [3.09, 2.33, 4.68], [9.54, 10.38, 8.5], [4.6, 8.12, 9.05], [0.12, 3.86, 1.44], [8.01, 7.23, 2.9], [9.17, 1.15, 6.56], [8.62, 3.44, 4.26], [3.91, 0.06, 1.58], [0.82, 3.76, 9.23], [0.32, 9.45, 6.58], [2.05, 10.08, 10.61]], "Ti": [[9.05, 10.17, 2.9], [4.75, 8.41, 7.22], [6.49, 2.79, 7.67], [3.31, 3.69, 5.89], [2.54, 0.85, 0.74], [8.35, 8.06, 4.81], [1.85, 1.14, 4.25], [1.36, 5.38, 10.17], [4.67, 3.71, 10.22], [9.86, 2.45, 5.14], [1.84, 2.33, 8.94], [5.74, 9.33, 4.46]]}}, "density": {"method": "The volume that VASP's r²SCAN+rVV10 gave after the learned potential's quench.", "known_error": "It was 4% from the measured density (root mean square) in 45 oxide glasses and dense films.", "g_per_cm3": 5.61}, "thermal_conductivity": {"method": "Calculated by the harmonic theory of Allen and Feldman, in r²SCAN+rVV10 without spin, by our plane-wave PAW DFT code. That relaxed the cell's atoms again at its volume, to 0.003 eV/Å, and found its force constants by perturbation theory, at 500 eV and Γ. They were interpolated to 4×4×4 wavevectors, with the long-ranged forces of the Born charges. A mode's diffusivity sums its couplings to the others by the heat flux, and we gave that sum's delta function a Gaussian's standard deviation of 1.2 meV, which is four spacings of the lower half of the modes. The modes have Bose–Einstein statistics, and the structure is frozen at every temperature. Anharmonicity, the long free paths of sound waves, any electrons' heat and a film's interfaces are left out.", "known_error": "It usually reads low, and it failed its check on films. For about 55 bulk oxide glasses at room temperature, it gave a median 0.8 of the measured value, and 0.65 to 1.1 for eight in ten. About a quarter of those were measured as diffusivities, which we multiplied by our own heat capacities. For 19 oxide and nitride films the median was 0.8 too, but that range was 0.5 to 1.6, and it predicted the changes between one laboratory's films no better than assuming none. In–Zn and In–Ga–Zn oxides read 0.45 to 0.75, and no oxide of Hf or Zr could be checked. Other temperatures are nearly unchecked, and the cold values can be much lower still, as Si₃N₄'s was at 100 K.", "at_300_k_w_per_m_k": 0.78, "along_x_y_and_z_at_300_k_w_per_m_k": [0.784, 0.764, 0.793], "by_temperature_w_per_m_k": {"100 K": 0.383, "150 K": 0.531, "200 K": 0.639, "250 K": 0.72, "300 K": 0.78, "400 K": 0.859, "500 K": 0.904, "600 K": 0.932}}, "dielectric_response": {"method": "Perturbation theory in r²SCAN+rVV10 by our DFT code, on a shifted 2×2×2 mesh, with the ions' part from the harmonic modes at Γ. One soft mode can dominate that part in a cell.", "known_error": "These weren't themselves checked against measurements. In 356 oxide cells both constants were a median 2% above those of a method in VASP, whose static constant erred by about 25% against measured oxides. That one was 1.6 to 1.8 times too high for five of nine films with much La or Zr, and only 0.4 to 0.6 of the four highest measured constants, those of Nb₂O₅, SrTa₂O₆, LaLuO₃ and a bismuth borate.", "electronic_dielectric_constant": 4.17, "static_dielectric_constant": 19.3, "mean_born_charges_e": {"Ge": 3.8, "Hf": 5.19, "La": 4.31, "O": -2.31, "Ti": 4.73}}, "run_times": ["r²SCAN+rVV10 relaxation, perturbation theory with a field and Allen–Feldman sums in our DFT code (98 atoms): 706 s on 16 vCPUs (AMD EPYC)."]}